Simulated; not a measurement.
{"formula": "RhAsS", "space_group": "Pca2_1", "property": "Seebeck coefficient against doping and temperature", "of": {"carriers": "electrons"}, "method": {"name": "Boltzmann equation at a constant relaxation time, on HSE06's bands with spin–orbit coupling, as our own script fitted them to its levels and r²SCAN's", "program": "The DFT code and BoltzTraP2 26.3.1", "known_error": "In our only tests with gaps over 1 eV in r²SCAN, on three oxides and TiCoSb, whose gaps reach 2.2 eV, it fell short of all 14 measured coefficients, typically by a third."}, "notes": ["BoltzTraP2 interpolated the bands from 603 k-points that symmetry leaves distinct, and misses further points near the edges by about 4 meV.", "Each mass is that of one parabolic band with as many electrons and the same conductivity or Seebeck coefficient.", "The values without an axis are for grains of all orientations side by side.", "While one sign of carrier conducts, the coefficient depends on how the relaxation time changes with energy, and not on its length. The second set of values has scattering in proportion to the density of states, which in doped crystals missed measurements by more, nearly always falling short, and sometimes had the wrong sign.", "Doping only moves the Fermi level in the static crystal's bands, which is crude at 10²¹ per cm³. Phonon drag and polarons are left out, and whether the crystal can be so doped or so heated isn't calculated.", "The remaining notes are on the crystal's structure and ground state.", "The gap in r²SCAN is typically 20 to 30% too narrow, by our tests."], "caution": "Some of these results are doubtful; see the notes after them.", "values": {"net_doping_per_cm3": [1e+18, 1e+19, 1e+20, 1e+21], "seebeck_coefficient_microvolt_per_K": {"300 K": [-534, -341, -177, -82], "600 K": [-692, -494, -305, -155], "900 K": [-776, -578, -383, -207]}, "seebeck_coefficient_with_scattering_by_density_of_states_microvolt_per_K": {"300 K": [-417, -227, -74, 4], "600 K": [-559, -362, -174, -44], "900 K": [-648, -451, -258, -105]}, "seebeck_coefficient_by_axis_microvolt_per_K": {"a": {"300 K": [-522, -329, -169, -83], "600 K": [-689, -492, -304, -160], "900 K": [-778, -580, -385, -211]}, "b": {"300 K": [-549, -356, -192, -83], "600 K": [-702, -504, -314, -155], "900 K": [-780, -582, -386, -207]}, "c": {"300 K": [-534, -341, -173, -79], "600 K": [-686, -489, -300, -151], "900 K": [-772, -574, -378, -204]}}, "conductivity_over_relaxation_time_1e18_per_ohm_m_s": {"300 K": [0.052, 0.52, 4.6, 26], "600 K": [0.032, 0.32, 3.0, 23], "900 K": [0.024, 0.24, 2.4, 21]}, "conductivity_over_relaxation_time_by_axis_1e18_per_ohm_m_s": {"a": {"300 K": [0.051, 0.5, 4.2, 23], "600 K": [0.029, 0.29, 2.7, 21], "900 K": [0.022, 0.22, 2.2, 19]}, "b": {"300 K": [0.04, 0.39, 3.7, 25], "600 K": [0.027, 0.27, 2.6, 21], "900 K": [0.021, 0.21, 2.1, 19]}, "c": {"300 K": [0.067, 0.66, 5.9, 31], "600 K": [0.04, 0.4, 3.8, 28], "900 K": [0.03, 0.3, 2.9, 25]}}, "undoped_seebeck_coefficient_microvolt_per_K": {"900 K": 320}, "undoped_seebeck_coefficient_with_scattering_by_density_of_states_microvolt_per_K": {"900 K": 227}, "undoped_seebeck_coefficient_by_axis_microvolt_per_K": {"a": {"900 K": 343}, "b": {"900 K": 436}, "c": {"900 K": 186}}, "undoped_conductivity_over_relaxation_time_1e18_per_ohm_m_s": {"900 K": 0.00022}, "undoped_conductivity_over_relaxation_time_by_axis_1e18_per_ohm_m_s": {"a": {"900 K": 0.0002}, "b": {"900 K": 0.00022}, "c": {"900 K": 0.00023}}, "undoped_carriers_of_each_sign_per_cm3": {"900 K": 3300000000000000.0}, "fermi_level_above_the_conduction_band_bottom_eV": {"300 K": [-0.08, -0.02, 0.05, 0.16], "600 K": [-0.26, -0.14, -0.02, 0.13], "900 K": [-0.48, -0.3, -0.12, 0.08]}, "conductivity_mass_in_electron_masses": {"300 K": [0.54, 0.55, 0.61, 1.1], "600 K": [0.88, 0.88, 0.93, 1.2], "900 K": [1.2, 1.2, 1.2, 1.3]}, "seebeck_mass_in_electron_masses": {"300 K": [1.4, 1.4, 1.7, 2.9], "600 K": [2.3, 2.3, 2.5, 3.2], "900 K": [3.0, 3.0, 3.0, 3.4]}, "highest_power_factor_over_relaxation_time_1e10_W_per_m_K2_s": {"300 K": 18, "600 K": 56, "900 K": 90}, "doping_at_that_power_factor_per_cm3": {"300 K": 7e+20, "600 K": 1e+21, "900 K": 1e+21}, "seebeck_coefficient_at_that_power_factor_microvolt_per_K": {"300 K": -95, "600 K": -155, "900 K": -207}, "with_a_coefficient_of_at_least_100_microvolt_per_K": {"highest_power_factor_over_relaxation_time_1e10_W_per_m_K2_s": {"300 K": 18}, "doping_at_that_power_factor_per_cm3": {"300 K": 5e+20}, "seebeck_coefficient_at_that_power_factor_microvolt_per_K": {"300 K": -101}}, "gap_of_these_bands_eV": 1.83}, "structure": {"cell": {"a": 5.808, "b": 5.818, "c": 5.8}, "sites": [["Rh", "4a", 0.0001, 0.2469, 0], ["As", "4a", 0.1145, 0.6339, 0.1146], ["S", "4a", 0.1133, 0.1366, 0.3875]], "relaxed_in": "r²SCAN", "starting_structure": "a calculated one from the Open Quantum Materials Database"}, "ground_state": {"method": "r²SCAN", "program": "dft", "energy_above_hull_meV_per_atom": 0, "magnetic_order": "none"}, "notes_on_the_results": {"notes": ["The bands are r²SCAN's, corrected by a fit to HSE06's own levels at 50 k-points. Near the edges the fit misses a point that is left out of it by about 9 meV, on average.", "The bands have a gap of 1.83 eV, against a gap of 1.35 eV in r²SCAN with spin–orbit coupling.", "Within 0.3 eV of their bottom, the conduction bands have minima at a point near k = (0.42, 0.5, 0.4) (4 valleys, in one spin–orbit branch), at a point near k = (0.42, 0.5, 0.4) (4 valleys, in one spin–orbit branch, 0.03 eV higher), at Γ (one valley, 0.10 eV higher), at a point near k = (0.5, 0.5, 0.42) (2 valleys, in one spin–orbit branch, 0.15 eV higher) and further off at other points. Here k is in the reciprocal axes of the conventional cell. Valleys with a barrier of under 15 meV between them count as one. Where the coupling parts the spins, a valley that is named for a point may lie beside it.", "The undoped values hang on the gap, and the coefficient above all on the assumption that electrons and holes have the same relaxation time. At 900 K they hold only for a perfect crystal, since a real one's defects can outnumber so few carriers. At 900 K the coefficient can be tens of μV/K off, since the sums count no state over 18 kT from the Fermi level. At 300 and 600 K the gap is too wide for the sums to give them.", "The highest power factor is sought among the dopings of 10¹⁷ to 10²¹ per cm³ that give the coefficient the carriers' own sign, and leave the Fermi level within 0.5 eV of the gap. At 600 and 900 K it is still rising at one of those limits. At 300 K its coefficient is under 100 μV/K in size, so the carriers' own conduction of heat would leave a poor thermoelectric."]}, "run_times": {"this_property": ["r²SCAN+SOC single point with band energies, 12 runs (12 atoms, 54 k-points): from 15 s (bands at 8 k-points) to 79 s (bands at 84 k-points) on 16 vCPUs, summing to 6.3 min.", "Gaussian-process model of a hybrid's correction to the bands, 4 runs: 6 to 11 s each on 4 vCPUs (AMD EPYC), summing to 32 s.", "HSE06+SOC single point with band energies, 4 runs (12 atoms, 3×3×3 k-mesh, light settings): from 2.4 min (bands at 9 k-points) to 4.4 min (bands at 12 k-points) on 16 vCPUs, summing to 12 min.", "BoltzTraP2, band interpolation and Boltzmann transport (12 atoms, 24 bands, 603 irreducible k-points): 35 s on 4 vCPUs (AMD EPYC).", "BoltzTraP2, band interpolation and search for valleys (12 atoms, 24 bands, 603 irreducible k-points): 29 s on 4 vCPUs (AMD EPYC).", "Together these used 5.1 vCPU-hours."]}}